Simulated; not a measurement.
{"material": "amorphous Sb₁₃Te₄₉S₃₈", "family": "selector and phase-change alloys", "design": {"base": "Te", "second": "Sb", "second_percent": 13, "third": "S", "third_percent": 38, "fourth": null, "fourth_percent": 0}, "nominal_atomic_percent": {"S": 38.0, "Sb": 13.0, "Te": 49.0}, "method": "One cell of this glass. A learned potential (a NEP) made a melt of about 100 atoms at 1400 K. The DFT code then cooled it on r²SCAN+rVV10's own forces, from 1200 to 300 K at 14 K/ps under 0.3 GPa, at Γ, with large-core PAW datasets, a cutoff of 300 eV, a smearing of 0.15 eV, steps of 7 fs and a loose convergence of the electrons. It then relaxed the atoms and the volume at 0 K, with its usual datasets. One cell's values scatter about the glass's. The load was chosen to bring six trial glasses near their measured densities when a learned potential cooled them. So fast a quench leaves more disorder than a real glass has, and the composition may really crystallise or unmix. The DFT code calculated the cells in r²SCAN+rVV10 at Γ, without spin. A cell counts as relaxed if no force is over 0.15 eV/Å. A learned potential proposes how the ions follow a strain or a field, and directions in which it slides are pinned. That can leave one cell's modulus a fifth too high. The moduli are Voigt's averages, an upper bound. Neighbours are counted within 0.4 Å of the sum of their covalent radii but not across four-membered rings, and their means are over the atoms. The mean bond length averages each kind of bond's median. The formation energy is from the elements' crystals, in the same build and at the same cutoff but on their own k-meshes, with no correction. The electrons' responses are plain r²SCAN's. ε∞ and the Born charges are by perturbation theory, on a shifted 2×2×2 mesh. The spectrum is the DFT code's, of independent electrons on a 2×2×2 mesh, with the empty bands raised by HSE06's shift. Tauc's line is fitted where α is 100,000 to 400,000 per cm. The index is at 1550 nm, from that spectrum alone. The index leaves out the defects' absorption, below the Tauc gap or under 0.25 eV in r²SCAN. From that cut up to the foot of the range of Tauc's fit, or to 0.2 eV above the cut if that is higher, ε₂ is capped by a curve of Tauc's form, (1 − cut/E)², which is scaled to meet the spectrum there, so that ε₂ falls to zero with no step. That shape is a choice. The cut, and the share of ε₂ that the cap keeps, are the whole glass's. A nearly gapless cell's index can be a fifth from the others'. In plain r²SCAN this cell's gap is 0.40 eV at Γ, but 0.27 eV on the spectrum's mesh, so a gap at Γ overstates its band gap.", "check_against_measurements": "None of these values has been checked against measurements.", "atoms_in_the_cell": {"S": 37, "Sb": 12, "Te": 48}, "density_g_per_cm3": 4.633, "youngs_modulus_gpa": null, "mean_coordination": 2.144, "mean_bond_length_angstrom": 2.56, "formation_energy_ev_per_atom": 0.028, "static_dielectric_constant": 20.881, "refractive_index": 3.442, "tauc_gap_ev": 0.902, "bulk_modulus_gpa": null, "shear_modulus_gpa": null, "electronic_dielectric_constant": 12.611, "hse06_gap_between_levels_at_gamma_ev": 0.62, "failures": [], "structure_relaxed_by_dft": {"cubic_cell_side_angstrom": 14.65, "positions_angstrom": {"S": [[11.626, 14.172, 13.219], [8.393, 0.996, 9.053], [11.57, 4.615, 9.821], [1.85, 2.247, 4.21], [7.536, 7.947, 10.629], [0.841, 11.485, 6.619], [4.117, 7.763, 12.265], [5.877, 10.743, 8.487], [8.293, 3.467, 11.531], [4.39, 6.708, 8.209], [1.692, 8.651, 9.857], [6.146, 13.423, 3.473], [10.856, 2.546, 13.726], [3.253, 2.135, 7.322], [7.726, 4.484, 7.804], [13.175, 5.213, 12.591], [5.782, 6.325, 4.799], [6.652, 3.092, 6.66], [6.868, 10.528, 5.189], [12.785, 12.493, 12.982], [11.789, 10.725, 13.41], [3.338, 10.755, 3.948], [6.672, 12.391, 0.026], [9.467, 5.851, 13.393], [2.769, 2.597, 11.452], [8.635, 11.591, 11.191], [14.334, 2.707, 1.527], [11.799, 0.105, 7.889], [14.01, 0.366, 10.308], [5.417, 14.199, 7.328], [2.515, 10.488, 9.605], [13.241, 1.969, 11.295], [12.513, 10.026, 0.552], [2.747, 5.078, 1.992], [9.199, 14.525, 1.353], [5.292, 1.619, 4.231], [7.951, 0.16, 12.567]], "Sb": [[5.617, 14.246, 1.219], [11.333, 0.991, 0.976], [10.135, 1.822, 7.422], [9.025, 13.063, 13.953], [0.794, 4.177, 3.234], [8.645, 3.594, 13.948], [6.926, 13.018, 8.85], [3.808, 3.348, 5.263], [5.423, 1.782, 8.442], [6.5, 6.867, 12.614], [13.935, 4.223, 10.395], [9.654, 1.401, 11.247]], "Te": [[14.152, 13.06, 2.117], [8.874, 5.246, 5.733], [1.407, 4.994, 7.08], [12.65, 11.391, 9.66], [10.39, 8.59, 3.739], [7.409, 9.018, 14.249], [10.542, 13.117, 9.373], [2.934, 13.979, 9.601], [6.234, 3.181, 2.652], [4.945, 13.598, 11.4], [3.325, 12.659, 0.676], [1.561, 0.038, 1.303], [4.021, 3.259, 0.941], [5.586, 7.923, 1.515], [1.022, 2.79, 14.115], [9.224, 9.355, 11.671], [14.32, 2.866, 7.476], [7.231, 11.314, 2.984], [3.081, 10.618, 6.323], [8.764, 0.634, 5.189], [13.316, 7.37, 4.534], [0.083, 8.961, 11.728], [12.468, 9.977, 7.291], [4.801, 10.427, 10.587], [5.879, 7.834, 6.746], [0.586, 5.527, 13.78], [14.488, 9.487, 3.154], [9.952, 7.05, 0.835], [12.545, 2.954, 5.204], [11.525, 5.361, 6.335], [10.402, 3.256, 2.806], [1.703, 10.532, 13.265], [10.165, 12.954, 5.192], [1.117, 13.994, 11.709], [1.07, 13.87, 6.153], [3.244, 5.09, 11.642], [2.458, 8.668, 3.072], [4.833, 1.744, 12.391], [11.927, 5.22, 1.614], [14.619, 7.358, 7.072], [5.466, 5.196, 9.909], [7.653, 6.796, 3.165], [3.109, 8.346, 14.48], [13.537, 14.155, 4.579], [8.628, 11.385, 6.822], [11.375, 6.975, 10.306], [11.094, 10.876, 2.42], [10.447, 8.179, 8.0]]}}, "notes_on_the_results": {"why_null": "Values of youngs_modulus_gpa, bulk_modulus_gpa and shear_modulus_gpa that aren't known to be sound are left out."}, "run_times": ["melt and quench on a learned NEP in LAMMPS, and an anneal on PET-MAD-S 1.6, of which only 4 hot melts are used here, 6 runs (97 to 103 atoms): 1,410 to 1,556 s each on 4 vCPUs (AMD EPYC).", "r²SCAN+rVV10 dynamics in the DFT code, for one of a quench's four stages, 16 runs (97 to 103 atoms): 243 to 414 s each on one H100.", "r²SCAN+rVV10 relaxation, 4 runs (97 to 103 atoms): 110 to 148 s each on 8 vCPUs (AMD EPYC, Intel Xeon).", "r²SCAN optical spectrum and HSE06 levels in the DFT code, 4 runs (97 to 103 atoms): 110 to 342 s each on 16 vCPUs (AMD EPYC, Intel Xeon).", "r²SCAN+rVV10 elastic constants in the DFT code, with the ions' moves proposed by the learned potential PET-MAD-S 1.6, 4 runs (97 to 103 atoms): 241 to 528 s each on 16 vCPUs (AMD EPYC, Intel Xeon).", "r²SCAN response to a field in the DFT code, 2 runs (97 to 103 atoms): 28 to 33 s each on one H100.", "r²SCAN+rVV10 force constants in the DFT code, along moves proposed by the learned potential PET-MAD-S 1.6, 2 runs (97 to 103 atoms): 198 to 262 s each on 16 vCPUs (AMD EPYC, Intel Xeon)."]}